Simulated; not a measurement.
{"formula": "La4HfN5", "space_group": "I4", "property": "optical response and colour of a metal", "method": {"name": "r²SCAN", "program": "dft", "known_error": "In our tests on 21 metals, its reflectance near 633 nm missed the measured one by 4 percentage points in the median, but by 19 to 28 in copper, TiN and AuAl₂, and in an earlier test by 38 in VN."}, "notes": ["The spectrum is that of independent particles, without local fields or spin–orbit coupling. The free electrons' damping isn't calculated, but taken as 0.1 eV. The transitions between bands are smeared by 0.1 eV, and their lifetimes, which would smooth peaks and dips, are left out.", "A reflectance is a flat surface's at normal incidence, and the colour is that of its mirror reflection in daylight. They and ε are means over polarisations. The film is free-standing and has that mean ε, and the sunlight is AM1.5G. The sphere is far smaller than the wavelength, and a value for a range is a mean over photon energy.", "r²SCAN misplaces the f levels of La, so the transitions from or to them are unreliable.", "The lowest plasmon is taken as the first energy at which ε₁ rises through zero with an ε₂ under 2, or under 5 if that zero is sharp. The strongest peak of energy loss can lie far higher."], "values": {"unscreened_plasma_energy_of_free_electrons_eV": 2.74, "least_unscreened_plasma_energy_over_polarisations_eV": 2.51, "polarisation_of_plasmon_and_onset": "along c", "lowest_plasmon_eV": 1.2, "interband_onset_eV": null, "width_of_clear_window_above_plasmon_eV": 0.63, "reflectance_percent": {"450 nm": 24, "550 nm": 22, "633 nm": 20, "650 nm": 20}, "permittivity_at_633_nm": {"ε1": 6.3, "ε2": 2.4}, "interband_ε2": {"0.5 eV": 12, "0.75 eV": 3.1, "1 eV": 1.7, "1.25 eV": 1.8, "1.5 eV": 1.2, "2 eV": 2.4, "3 eV": 3.9, "5 eV": 7.7}, "colour_CIELAB": {"L*": 54, "a*": -1, "b*": -3, "C*": 4}, "sunlight_absorbed_by_an_opaque_piece_percent": 72, "daylight_through_a_10_nm_film_percent": 70, "width_of_hyperbolic_range_eV": 0.0, "absorption_of_a_small_sphere_in_water_um2_per_um3": {"400 to 700 nm": 6.8, "700 to 1350 nm": 12}, "mean_interband_ε2_from_800_to_2500_nm": 2.8}, "structure": {"cell": {"a": 8.048, "c": 5.293}, "sites": [["La", "8c", 0.1065, 0.2997, 0], ["Hf", "2a", 0, 0, 0.459], ["N", "2a", 0, 0, 0.0735], ["N", "8c", 0.0899, 0.267, 0.5024]], "relaxed_in": "r²SCAN", "starting_structure": "a calculated one from the Alexandria database"}, "ground_state": {"method": "r²SCAN", "program": "dft", "energy_above_hull_meV_per_atom": 25, "magnetic_order": "none"}, "notes_on_the_results": {"notes": ["The free electrons' plasma energy is 2.74 eV (2.5 across c and 3.2 along c). The plasmon is given for light polarised along c, where the crystal conducts best. With the transitions between bands, the lowest plasmon lies at 1.20 eV, where that polarisation's ε₁ rises through zero and ε₂, with the free electrons' part, is 0.84. By axis, the lowest plasmons are: none under 8 eV (a zero at 1.07 eV is too damped) across c and 1.20 eV along c.", "Up to 8 eV, the mean ε₂ of the transitions between bands has a local peak of 7.7 at 5.0 eV. For light polarised along c, the ε₂ of the transitions between bands is already over 1 at 0.3 eV, the lowest energy that is looked at, so no onset is given. But it falls under 1 higher up. Counting only energies below 5 eV, it stays there longest from 0.90 eV, and that stretch ends at 1.82 eV. It stays under 1 from the plasmon up to 1.82 eV, which is a clear window of 0.63 eV.", "At 633 nm, depending on the polarisation, it reflects 21% across c and 19% along c, a contrast of 2 points.", "Between 0.5 and 5 eV, a small sphere of it in water absorbs with its most prominent peak at 1.01 eV, where its cross-section for each volume is 39 μm² per μm³ and ε is −3.5 + 1.5i for the polarisation that absorbs most. The sphere's plasmon needs ε₁ near −3.5 and a small ε₂.", "From 1.07 eV to 1.19 eV, ε₁ is negative for one polarisation and positive for another. But to count as hyperbolic it has to be larger in size than ε₂ in both, and no such range is 0.05 eV wide. Within that stretch it comes nearest at 1.17 eV, where ε is 1.0 + 3.3i across c and −0.40 + 0.90i along c."]}, "run_times": {"this_property": ["r²SCAN single point with independent-particle optics (10 atoms, 360 k-points, 104 empty bands, k·p interpolation between the k-points): 59 min on 4 vCPUs (AMD EPYC)."]}}